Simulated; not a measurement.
{"formula": "Pt9Zn2Ga", "space_group": "P4/mmm", "property": "relaxed structure and formation energy", "method": {"name": "r²SCAN", "program": "our DFT code", "known_error": "On alloys and other crystals with few anions or none in our tests, it missed measured formation enthalpies by 0.05 eV per atom and volumes by 1.5% on average. Its competing phases and elements may have used any of our builds. Put on one zero, their energies agreed within 0.13 meV per atom in nine of ten, but about one magnetic run in fifty ended in another state."}, "notes": ["A learned potential took the relaxation's first steps, and DFT finished it. No distortion of lower symmetry was looked for, except any that an order of spins or orbitals brings, so the crystal may be unstable against one.", "The values with spin–orbit coupling rest on a further run, with no atom moved. All the others leave it out. In our tests on six compounds, our DFT code and VASP differed by 0.01 eV per atom on average in the coupling's effect on the formation energy.", "The hull is built from a list of measured and predicted phases of these elements, in the same method. Most of those were relaxed by a learned potential and then loosely by DFT, which in a few left the potential's cell as it was.", "In our tests the cohesive energies of 22 transition metals missed by 0.4 eV per atom on average, and a compound carries its elements' errors in proportion.", "The states at the Fermi level are averaged over about 0.1 eV.", "A label such as Pt1 counts that element's sites, in the structure's order.", "The formation energy is relative to fcc Pt, hcp Zn and α-Ga.", "Our list of phases has no other structure of this formula, so none was compared."], "values": {"formation_energy_eV_per_atom": -0.392, "energy_above_hull_meV_per_atom": 11, "cohesive_energy_eV_per_atom": 5.13, "band_gap_eV": 0.0, "states_at_fermi_level_per_eV_per_atom": 0.77, "unenhanced_sommerfeld_coefficient_mJ_per_K2_per_mol_of_atoms": 1.82, "density_g_per_cm3": 18.26, "volume_Å3_per_atom": 14.83, "magnetic_order": "none", "formation_energy_with_spin_orbit_eV_per_atom": -0.362, "band_gap_with_spin_orbit_eV": 0.0, "states_at_fermi_level_with_spin_orbit_per_eV_per_atom": 0.84, "dimensions_of_bonding": 3, "is_polar": false, "nearest_neighbours_Å": {"Pt–Zn": 2.75, "Pt–Ga": 2.76, "Pt–Pt": 2.76}, "neighbours": {"Pt1": "4 Ga at 2.76 Å and 8 Pt at 2.76 Å [cuboctahedron]", "Pt2": "4 Zn at 2.75 Å and 8 Pt at 2.76 Å [cuboctahedron]", "Pt3": "8 Pt at 2.76 Å and 4 Zn at 2.76 Å [cuboctahedron]", "Pt4": "8 Pt at 2.76 Å, 2 Ga at 2.76 Å and 2 Zn at 2.77 Å [cuboctahedron]", "Zn": "12 Pt (4 at 2.75, 4 at 2.76 and 4 at 2.77 Å) [cuboctahedron]", "Ga": "12 Pt at 2.76 Å [cuboctahedron]"}, "shortest_distances_of_other_pairs_Å": {"Zn–Zn": 3.87, "Ga–Ga": 3.9, "Zn–Ga": 3.91}, "lowest_mixture_of_other_formulas": [{"formula": "Pt3Zn", "space_group": "Pm-3m", "share_of_atoms": 0.667, "formation_energy_eV_per_atom": -0.364, "structure_is_from": "the Materials Project"}, {"formula": "Pt3Ga", "space_group": "P4/mbm", "share_of_atoms": 0.333, "formation_energy_eV_per_atom": -0.48, "structure_is_from": "the Materials Project"}], "energy_above_that_mixture_meV_per_atom": 11}, "structure": {"cell": {"a": 3.9, "c": 11.699}, "sites": [["Pt", "1a", 0, 0, 0], ["Pt", "2e", 0, 0.5, 0.5], ["Pt", "2g", 0, 0, 0.3335], ["Pt", "4i", 0, 0.5, 0.1669], ["Zn", "2h", 0.5, 0.5, 0.3346], ["Ga", "1c", 0.5, 0.5, 0]], "relaxed_in": "r²SCAN", "before_relaxation": {"source": "a calculated one from the Alexandria database", "space_group": "P4/mmm", "cell": {"a": 3.934, "c": 11.812}, "sites": [["Pt", "1a", 0, 0, 0], ["Pt", "2e", 0, 0.5, 0.5], ["Pt", "2g", 0, 0, 0.3332], ["Pt", "4i", 0, 0.5, 0.1669], ["Zn", "2h", 0.5, 0.5, 0.3344], ["Ga", "1c", 0.5, 0.5, 0]]}}, "notes_on_the_results": {"notes": ["The relaxed crystal is itself among the listed phases, one from Alexandria.", "No lower state came from starting with parallel or opposed spins."]}, "run_times": {"relaxation_and_ground_state": ["The learned potential PET-MAD, first guess at the structure, which DFT may not use (12 atoms): 11 s on 4 vCPUs (Intel Xeon).", "Our DFT code, r²SCAN single point, 12 runs (12 atoms): from 11 s (243 k-points, light settings) to 24 s (243 k-points, spin-polarised, light settings) on 4 vCPUs (AMD EPYC), summing to 3.7 min.", "Our DFT code, r²SCAN single point, 2 runs (12 atoms, 243 k-points, spin-polarised, light settings): 14 s each on 16 vCPUs (AMD EPYC).", "Our DFT code, r²SCAN relaxation (12 atoms, 200 k-points, 4 steps): 7 s on 16 vCPUs (AMD EPYC).", "Our DFT code, r²SCAN single point with band energies (12 atoms, 256 k-points, bands at 126 k-points): 14 s on 16 vCPUs (AMD EPYC).", "Our DFT code, r²SCAN single point with density of states (12 atoms, 128 k-points, 1,024-point k-mesh for the density of states): 28 s on 4 vCPUs (AMD EPYC).", "Our DFT code, r²SCAN+SOC single point with density of states (12 atoms, 128 k-points, 1,024-point k-mesh for the density of states): 63 s on 16 vCPUs (Intel Xeon).", "Together these used 47 vCPU-minutes."]}}